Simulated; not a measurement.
{"title": "Ligand exchange on a hydrogen-ended face, on Si₀.₅Ge₀.₅(100)-(2×1), with one H on each dimer atom: SiH₃(NiPr₂) binds at Si–H and loses NiPr₂ as HNiPr₂", "sort": "ligand exchange on a hydrogen-ended face", "process": "Steps of this sort occur in a precursor's half-cycle of atomic layer deposition. These molecules and this surface are one of many combinations that were calculated for comparison, and need not be a working process.", "equation": "Si–H* + SiH₃(NiPr₂) → Si–SiH₃* + HNiPr₂", "notation": "A star marks what is bound to the surface. NiPr₂ is diisopropylamido.", "surface": "Si₀.₅Ge₀.₅(100)-(2×1), with one H on each dimer atom", "molecules": ["SiH₃(NiPr₂), (diisopropylamino)silane (DIPAS)", "HNiPr₂, diisopropylamine"], "series": [{"series": "on several surfaces: SiH₃(NiPr₂) binds at X–H and loses NiPr₂ as HNiPr₂", "what_changes": "the surface", "here": "Si₀.₅Ge₀.₅(100)-(2×1), with one H on each dimer atom"}], "method": {"slab": "The slab was cut from the bulk crystal, with 7 atomic layers and an H-capped back. The lowest 2 layers and their H are held. The cell has r²SCAN+rVV10's own lattice constants. The alloy is one random arrangement, with each layer half Ge and every dimer Si–Ge, whereas Ge gathers at a real face. For this record DFT relaxed all but the 32 held atoms of the slab's 80 (Ge₂₈Si₂₈H₂₄), in a periodic cell of 11.07 by 11.07 Å at 90° (1.22 nm²) that is 30 Å high.", "dft": "Plane-wave PAW DFT in our DFT code, with a cutoff of 510 eV (around which the plane waves fade out), a 2×2 mesh of k-points shifted from Γ by 0.5 and 0.5 of a step, Gaussian smearing of 0.01 eV and a dipole correction. Each gas is one molecule in a box, at the same cutoff. Structures were converged on r²SCAN+rVV10's own forces, to 0.03 eV/Å unless a doubt says otherwise, by our optimiser, in which a learned potential only chooses the next point. Each energy is then a single point with a search for lower electronic states, magnetic ones included. The values in HSE06-D3(BJ), rev-vdW-DF2, RPBE and ωB97M-V are such single points on r²SCAN+rVV10's structures, and not those methods' own minima or saddles. RPBE has no dispersion term, so can put a state that dispersion binds, as it does a large adsorbed molecule, far too high.", "search": "Paths were searched with the potential PET-MAD (PET-MAD-S 1.6, learned from r²SCAN without spin), with D3(BJ) added. From 3 choices of reacting atoms it relaxed 222 poses with the bonds half made, tried to climb from 42 of them to saddles, and drove the bonds from 20 other starts, and found 30 paths, repeats included. The choices were of these sorts: at a SiH bonded to three Ge, with that group's own hydrogen; at a SiH bonded to two Ge and one Si, with that group's own hydrogen; at a SiH bonded to one Ge and two Si, with that group's own hydrogen. A second learned potential made 144 further searches for saddles and relaxed 200 poses of the adsorbed gas. The path that is given began as the second potential's proposal. 6 of the lowest paths were then tried in DFT. The record gives one that runs downhill from the gas if there is one, and otherwise the lowest, preferring those without side reactions. Each saddle has a negative curvature in DFT, and was followed down on both sides. A lower path, or another reaction altogether, may exist. Any barrier between the gas and the path's start wasn't searched for in DFT.", "zero_point_terms": "They are harmonic, from the vibrations of 15 atoms at and around the reacting bonds, with all the others held. Each is for r²SCAN+rVV10's own states, and needn't suit a method whose value is between others. None is given for a value whose free molecule isn't wholly among those atoms.", "warnings": "The optimiser's points go through the program's interface for dynamics, which can warn of a trajectory's energy whenever the search jumps to an unrelated structure. A real change of electronic state at a given structure shows against its single point, and is then listed as a doubt."}, "known_errors": ["This sort of step hasn't been checked against measurements. Where 17 of our saddles' energies from the gas were set against experiments, mostly for small molecules on silicon and metals, r²SCAN+rVV10 was off by 0.38 eV on average (70% of their mean size), and too low in 16. On the same structures the error was 0.30 eV (55%) in rev-vdW-DF2, 0.28 eV (51%) in RPBE.", "In 97 random steps of this kind, searched with one potential, a second search with twice the tries found a path more than 0.1 eV lower, or one with no barrier, in 16, where barriers averaged 0.9 eV. Three slower ones hadn't ended, and neither search can find a mechanism that wasn't among its routes.", "On our structures, mostly of non-metals, VASP's single points repeated 133 of r²SCAN+rVV10's barriers to 0.008 eV on average (1% of their mean size), and 159 reaction energies to 0.012 eV (1%). A finer k-mesh moved such values by under 0.01 eV on average (under 1%), and by 0.17 eV at most.", "Energies are electronic ones, extrapolated to no smearing, with no zero-point, thermal or entropy terms and no spin–orbit coupling. They hold for this slab and coverage, and the slab's size wasn't varied for this case."], "doubts": ["Some of these results are doubtful; see the notes after them."], "reacting_bonds": {"site_and_mechanism": "at a SiH bonded to two Ge and one Si, with that group's own hydrogen", "bonds_to_form": ["H73–N88", "Si81–Si49"], "bonds_to_break": ["Si49–H73"], "bonds_free_to_break_or_stay": ["Si81–N88"]}, "outcome": "One saddle was found on the path.", "values": [{"quantity": "barrier", "definition": "The energy of the saddle less that of the path's start.", "eV": {"r²SCAN+rVV10": 0.9, "HSE06-D3(BJ)": 0.78, "rev-vdW-DF2": 0.86, "RPBE": 1.06, "ωB97M-V": 1.05}, "agreement": "The slab's 4 methods with dispersion span 0.27 eV, or 30% of r²SCAN+rVV10's value.", "zero_point_term_to_add_eV": {"r²SCAN+rVV10": 0.11}}, {"quantity": "saddle's energy from the gas", "definition": "The energy of the saddle less that of the reactants apart. It's negative where the saddle lies below the gas's level.", "eV": {"r²SCAN+rVV10": 0.45, "HSE06-D3(BJ)": 0.18, "rev-vdW-DF2": 0.41, "RPBE": 1.46, "ωB97M-V": 0.47}, "agreement": "The slab's 4 methods with dispersion agree on the sign, and span 0.29 eV, or 64% of r²SCAN+rVV10's value. RPBE, without dispersion, has the same sign as r²SCAN+rVV10."}, {"quantity": "reverse barrier", "definition": "The energy of the saddle less that of the path's end.", "eV": {"r²SCAN+rVV10": 0.48, "HSE06-D3(BJ)": 0.44, "rev-vdW-DF2": 0.41, "RPBE": 0.45, "ωB97M-V": 0.51}, "agreement": "The slab's 4 methods with dispersion span 0.10 eV, or 21% of r²SCAN+rVV10's value.", "zero_point_term_to_add_eV": {"r²SCAN+rVV10": -0.01}}, {"quantity": "largest rise", "definition": "Each method's own largest rise from one state to a later one, between the reactants and the products, among the states that it calculated. In r²SCAN+rVV10 it's from the path's start to the saddle.", "eV": {"r²SCAN+rVV10": 0.9, "HSE06-D3(BJ)": 0.78, "rev-vdW-DF2": 0.86, "RPBE": 1.46, "ωB97M-V": 1.05}, "agreement": "The slab's 4 methods with dispersion span 0.27 eV, or 30% of r²SCAN+rVV10's value.", "zero_point_term_to_add_eV": {"r²SCAN+rVV10": 0.11}}, {"quantity": "adsorption energy", "definition": "The energy of the path's start less that of the reactants apart. It's negative where the gas binds, before it reacts. Only places near the reacting sites were searched.", "eV": {"r²SCAN+rVV10": -0.45, "HSE06-D3(BJ)": -0.6, "rev-vdW-DF2": -0.45, "RPBE": 0.41, "ωB97M-V": -0.58}, "agreement": "The slab's 4 methods with dispersion agree on the sign, and span 0.15 eV, or 33% of r²SCAN+rVV10's value. RPBE, without dispersion, has the opposite sign to r²SCAN+rVV10."}, {"quantity": "reaction energy", "definition": "The energy of the products apart less that of the reactants apart. It's negative where the step releases energy. The surface after was relaxed from this path's end, and may not be in its lowest form.", "eV": {"r²SCAN+rVV10": -0.03, "HSE06-D3(BJ)": -0.19, "rev-vdW-DF2": -0.06, "RPBE": -0.13, "ωB97M-V": 0.05}, "agreement": "The slab's 4 methods with dispersion disagree on the sign, and span 0.24 eV."}, {"quantity": "reaction energy before anything leaves", "definition": "The energy of the path's end less that of the reactants apart.", "eV": {"r²SCAN+rVV10": -0.03, "HSE06-D3(BJ)": -0.26, "rev-vdW-DF2": 0.0, "RPBE": 1.01, "ωB97M-V": -0.05}, "agreement": "The slab's 4 methods with dispersion span 0.26 eV."}, {"quantity": "desorption energy of what leaves", "definition": "The energy of the products apart less that of the path's end. It includes the surface's relaxation afterwards, and no barrier to it was searched for.", "eV": {"r²SCAN+rVV10": 0.0, "HSE06-D3(BJ)": 0.07, "rev-vdW-DF2": -0.05, "RPBE": -1.14, "ωB97M-V": 0.1}, "agreement": "The slab's 4 methods with dispersion disagree on the sign, and span 0.15 eV."}], "notes": ["Where two minima follow each other on the path, the saddle between them wasn't located. They can differ in conformation or in bonding.", "A separate search over sites and conformers found no product of this equation alone that lies more than 0.05 eV below this path's.", "No rate is given, since the barrier or the vibrations that were calculated don't support one.", "HSE06-D3(BJ)'s values are less sure, since the program warned of the saddle (dispersion reference change)."], "states": {"about": "All of these are r²SCAN+rVV10's, unless a key names another method. An atom's number is its place in the cell, and a bonded neighbour is any atom within about 1.3 times the sum of the covalent radii, which at a saddle can be a mere contact. Energies count from the surface before the step, with any arriving gas far away. An imaginary wavenumber is from DFT's curvature along a direction that the optimiser's model gave, so its size is a lower limit. Stiff vibrations are the harmonic ones above 1300 cm⁻¹, of the atoms around the reacting bonds alone. Bader's charges are left out where their basins were doubtful, and on a slab with covalent bonds between like atoms, where their signs can mislead. Löwdin's are on another scale, and are too positive by the electrons that their orbitals miss, as their mean shows. A slab's gap and edges are those of the whole thin slab at its k-points, surface states and underside included, so they aren't the material's own. Those points omit Γ, so they can overstate even the slab's gap, and serve only to compare states. Where a molecule has no bound empty level, its LUMO is a state of its box. The dipole is the whole cell's, and is positive where its positive end is on top.", "in_order": [{"state": "the surface before the step", "is": "a minimum", "lengths_Å": {"Si49–H73": 1.49}, "stiff_vibrations_per_cm": [2055, 2159], "bonded_neighbours_Å": {"Si49": "H73 1.49, Si42 2.36, Ge41 2.40, Ge52 2.45", "H73": "Si49 1.49"}, "loewdin_charges_e": {"Si49": 0.2, "H73": -0.04, "mean of all atoms": 0.03}, "gap_eV": {"r²SCAN+rVV10": 1.68, "HSE06-D3(BJ)": 2.07}, "band_edges_from_the_vacuum_eV": {"r²SCAN+rVV10": {"highest_filled": -5.06, "lowest_empty": -3.38}, "HSE06-D3(BJ)": {"highest_filled": -5.27, "lowest_empty": -3.2}}, "dipole_e_Å": 0.01}, {"state": "the arriving gas", "is": "a molecule of SiC₆H₁₇N", "lengths_Å": {"Si81–N88": 1.72}, "stiff_vibrations_per_cm": [1373, 1407, 2146, 2210, 2216, 3000, 3028], "bonded_neighbours_Å": {"Si81": "H83 1.48, H84 1.48, H82 1.49, N88 1.72", "N88": "C86 1.47, C89 1.47, Si81 1.72"}, "loewdin_charges_e": {"Si81": 0.83, "N88": -0.51, "mean of all atoms": 0.03}, "homo_lumo_gap_eV": {"r²SCAN+rVV10": 4.97, "HSE06-D3(BJ)": 5.33}}, {"state": "the path's start", "is": "a minimum", "energy_eV": -0.45, "lengths_Å": {"H73–N88": 2.61, "Si81–Si49": 4.11, "Si49–H73": 1.49, "Si81–N88": 1.72}, "bonded_neighbours_Å": {"Si49": "H73 1.49, Si42 2.36, Ge41 2.39, Ge52 2.44", "H73": "Si49 1.49", "Si81": "H84 1.49, H83 1.49, H82 1.49, N88 1.72", "N88": "C86 1.47, C89 1.47, Si81 1.72"}, "loewdin_charges_e": {"Si49": 0.19, "H73": -0.06, "Si81": 0.81, "N88": -0.5, "mean of all atoms": 0.03}, "gap_eV": {"r²SCAN+rVV10": 1.68, "HSE06-D3(BJ)": 2.07}, "dipole_e_Å": 0.08}, {"state": "intermediate 1", "is": "a minimum", "energy_eV": -0.39, "lengths_Å": {"H73–N88": 2.45, "Si81–Si49": 4.13, "Si49–H73": 1.49, "Si81–N88": 1.72}}, {"state": "the saddle", "is": "a saddle", "energy_eV": 0.45, "lengths_Å": {"H73–N88": 1.04, "Si81–Si49": 2.9, "Si49–H73": 2.46, "Si81–N88": 1.9}, "angles_deg": {"Si49–H73–N88": 128, "Si81–N88–H73": 97, "H73–Si49–Si81": 49, "N88–Si81–Si49": 81}, "imaginary_wavenumber_per_cm": 41, "bonded_neighbours_Å": {"Si49": "Si42 2.38, Si81 2.90, Ge41 2.42, Ge52 2.46", "H73": "N88 1.04", "Si81": "H84 1.48, H83 1.48, H82 1.50, N88 1.90, Si49 2.90", "N88": "H73 1.04, C89 1.51, C86 1.52, Si81 1.90"}, "loewdin_charges_e": {"Si49": -0.22, "H73": 0.31, "Si81": 0.67, "N88": -0.33, "mean of all atoms": 0.03}, "gap_eV": {"r²SCAN+rVV10": 1.68, "HSE06-D3(BJ)": 2.07}, "dipole_e_Å": 0.85}, {"state": "the path's end", "is": "a minimum", "energy_eV": -0.03, "lengths_Å": {"H73–N88": 1.02, "Si81–Si49": 2.37, "Si49–H73": 3.32, "Si81–N88": 2.29}, "bonded_neighbours_Å": {"Si49": "Si81 2.37, Si42 2.38, Ge41 2.43, Ge52 2.46", "H73": "N88 1.02", "Si81": "H84 1.49, H82 1.49, H83 1.54, N88 2.29, Si49 2.37", "N88": "H73 1.02, C86 1.49, C89 1.50, Si81 2.29"}, "loewdin_charges_e": {"Si49": 0.03, "H73": 0.3, "Si81": 0.46, "N88": -0.35, "mean of all atoms": 0.03}, "gap_eV": {"r²SCAN+rVV10": 1.71, "HSE06-D3(BJ)": 2.1}, "dipole_e_Å": 0.46}, {"state": "the surface after the step", "is": "a minimum", "lengths_Å": {"Si81–Si49": 2.33}, "stiff_vibrations_per_cm": [2047, 2194, 2206, 2209], "bonded_neighbours_Å": {"Si49": "Si81 2.33, Si42 2.36, Ge41 2.40, Ge52 2.45", "Si81": "H83 1.49, H84 1.49, H82 1.49, Si49 2.33"}, "loewdin_charges_e": {"Si49": 0.05, "Si81": 0.41, "mean of all atoms": 0.03}, "gap_eV": {"r²SCAN+rVV10": 1.69, "HSE06-D3(BJ)": 2.08}, "band_edges_from_the_vacuum_eV": {"r²SCAN+rVV10": {"highest_filled": -5.08, "lowest_empty": -3.39}, "HSE06-D3(BJ)": {"highest_filled": -5.29, "lowest_empty": -3.21}}, "dipole_e_Å": 0.0}, {"state": "the leaving gas", "is": "a molecule of C₆H₁₅N", "lengths_Å": {"H73–N88": 1.02}, "stiff_vibrations_per_cm": [1307, 1339, 1347, 1494, 2900, 3008, 3470], "bonded_neighbours_Å": {"H73": "N88 1.02", "N88": "H73 1.02, C86 1.46, C89 1.46"}, "loewdin_charges_e": {"H73": 0.28, "N88": -0.43, "mean of all atoms": 0.03}, "homo_lumo_gap_eV": {"r²SCAN+rVV10": 5.03, "HSE06-D3(BJ)": 5.45}}]}, "structures": {"about": "Positions in Å of the reacting groups and the atoms that hold them, with the vacuum along +z. The slab is periodic in its plane, so two bonded atoms may be printed a cell apart. The minima and saddles are r²SCAN+rVV10's.", "the path's start": "Ge41 4.23 4.07 13.94; Si42 6.99 6.84 13.84; Si49 6.08 5.06 15.10; Ge52 7.79 3.32 15.15; H73 5.73 5.47 16.49; Si81 6.20 4.88 19.20; H82 6.45 4.55 20.64; H83 7.37 5.67 18.73; H84 6.12 3.59 18.46; C85 2.67 5.48 17.52; C86 3.50 4.98 18.71; C87 2.65 4.93 19.98; N88 4.74 5.73 18.89; C89 4.62 7.18 19.11; C90 5.17 7.60 20.47; C91 5.28 7.98 17.99; H92 2.25 6.47 17.71; H93 3.28 5.53 16.62; H94 1.84 4.80 17.34; H95 3.80 3.95 18.47; H96 2.31 5.93 20.26; H97 3.22 4.51 20.81; H98 1.76 4.31 19.83; H99 3.55 7.42 19.11; H100 6.25 7.42 20.53; H101 4.69 7.05 21.28; H102 5.02 8.67 20.64; H103 4.85 7.71 17.02; H104 5.13 9.05 18.13; H105 6.35 7.79 17.95", "the saddle": "Ge41 4.29 4.12 13.97; Si42 6.95 6.78 13.88; Si49 6.04 5.12 15.32; Ge52 7.75 3.36 15.14; H73 4.73 6.28 17.04; Si81 6.48 5.37 18.17; H82 6.65 5.66 19.64; H83 7.64 6.07 17.58; H84 6.44 3.90 18.12; C85 2.32 5.51 17.83; C86 3.70 5.01 18.22; C87 3.72 4.31 19.56; N88 4.74 6.12 18.07; C89 4.47 7.47 18.70; C90 4.36 7.45 20.21; C91 5.56 8.41 18.21; H92 1.90 6.20 18.57; H93 2.32 6.00 16.86; H94 1.65 4.65 17.76; H95 4.02 4.30 17.45; H96 3.25 4.89 20.35; H97 4.73 4.05 19.88; H98 3.16 3.38 19.46; H99 3.52 7.79 18.27; H100 5.23 6.99 20.68; H101 3.46 6.92 20.55; H102 4.28 8.48 20.56; H103 5.65 8.40 17.12; H104 5.31 9.43 18.51; H105 6.53 8.17 18.65", "the path's end": "Ge41 4.23 4.11 14.03; Si42 6.99 6.82 13.86; Si49 6.10 5.09 15.24; Ge52 7.78 3.30 15.15; H73 4.14 6.67 17.40; Si81 6.60 5.75 17.46; H82 6.67 7.17 17.87; H83 8.06 5.62 16.98; H84 6.62 4.68 18.49; C85 2.20 5.15 17.62; C86 3.63 4.81 17.99; C87 3.71 3.87 19.18; N88 4.44 6.05 18.15; C89 4.23 6.79 19.43; C90 5.27 6.44 20.49; C91 4.22 8.29 19.16; H92 1.70 5.72 18.41; H93 2.16 5.74 16.70; H94 1.61 4.24 17.46; H95 4.08 4.29 17.13; H96 3.26 4.30 20.07; H97 4.74 3.60 19.41; H98 3.17 2.96 18.94; H99 3.24 6.52 19.81; H100 6.25 6.83 20.22; H101 5.37 5.37 20.64; H102 4.97 6.89 21.44; H103 3.41 8.57 18.49; H104 4.09 8.83 20.10; H105 5.17 8.61 18.72"}, "notes_on_the_results": {"doubts": ["At the path's end what is to leave is still bonded to an overfull atom (Si81–N88). No sound way on from there was found, so a higher saddle may follow."]}, "run_times": ["search for the step's paths with the learned potential PET-MAD and D3(BJ) (105 atoms): 5,107 s on 16 vCPUs (AMD EPYC).", "first guesses at the step's saddles with the learned potential PET-MAD and D3(BJ) (105 atoms): 385 s on 16 vCPUs (AMD EPYC).", "searches for saddles and their ends with a learned potential, and not DFT, 3 runs (105 atoms): 14 to 157 s each on one shared H100.", "turning groups about their bonds, with no energies: 4 s on 4 vCPUs (AMD EPYC).", "relaxations with a learned potential, and not DFT, 2 runs (83 to 105 atoms): 24 to 26 s each on one shared H100.", "checks of the proposed structures with the learned potential PET-MAD and D3(BJ), 2 runs (105 atoms): 112 to 164 s each on 8 vCPUs (AMD EPYC).", "r²SCAN+rVV10 relaxation in our DFT code, with the learned potential PET-MAD choosing the steps, 10 runs (80 to 105 atoms): 48 to 270 s each on 16 vCPUs (AMD EPYC, Intel Xeon).", "r²SCAN+rVV10 single point in our DFT code, with a search for lower electronic states, 14 runs (80 to 105 atoms): 73 to 261 s each on 16 vCPUs (AMD EPYC, Intel Xeon, Intel Xeon 6975P-C).", "r²SCAN+rVV10 relaxation of a molecule in our DFT code, with the learned potential PET-MAD choosing the steps, 3 runs (22 to 25 atoms): 21 to 45 s each on 8 vCPUs (AMD EPYC, Intel Xeon).", "r²SCAN+rVV10 single point of a molecule in our DFT code, with a search for lower electronic states, 3 runs (22 to 25 atoms): 36 to 64 s each on 8 vCPUs (AMD EPYC, Intel Xeon).", "r²SCAN+rVV10 search for saddles and their ends in our DFT code, with the learned potential PET-MAD choosing the steps, 2 runs (105 atoms): 1,920 to 3,330 s each on 16 vCPUs (Intel Xeon).", "search for the lowest product with the learned potential PET-MAD and D3(BJ) (105 atoms): 221 s on 16 vCPUs (AMD EPYC).", "rev-vdW-DF2 single point of a molecule in our DFT code, with a search for lower electronic states, 2 runs (22 to 25 atoms): 27 to 323 s each on 8 vCPUs (AMD EPYC, Intel Xeon).", "RPBE single point of a molecule in our DFT code, with a search for lower electronic states, 2 runs (22 to 25 atoms): 13 to 16 s each on 8 vCPUs (AMD EPYC).", "HSE06-D3(BJ) single point of a molecule in our DFT code, with a search for lower electronic states (25 atoms): 13 s on one H200.", "ωB97M-V single point of a molecule in our DFT code, with a search for lower electronic states (25 atoms): 14 s on one H200.", "HSE06-D3(BJ) single point of a molecule in our DFT code, with a search for lower electronic states (22 atoms): 10 s on one H100.", "ωB97M-V single point of a molecule in our DFT code, with a search for lower electronic states (22 atoms): 13 s on one H100.", "rev-vdW-DF2 single point in our DFT code, with a search for lower electronic states (80 atoms): 46 s on 16 vCPUs (AMD EPYC).", "RPBE single point in our DFT code, with a search for lower electronic states (80 atoms): 44 s on 16 vCPUs (AMD EPYC).", "HSE06-D3(BJ) single point in our DFT code, with a search for lower electronic states (80 atoms): 22 s on one H200.", "ωB97M-V single point in our DFT code, with a search for lower electronic states (80 atoms): 53 s on one H200.", "rev-vdW-DF2 single points on 4 structures in our DFT code, with a search for lower electronic states (105 atoms): 304 s on 16 vCPUs (AMD EPYC).", "RPBE single points on 4 structures in our DFT code, with a search for lower electronic states (105 atoms): 240 s on 16 vCPUs (AMD EPYC).", "HSE06-D3(BJ) single points on 4 structures in our DFT code, with a search for lower electronic states (105 atoms): 87 s on one H100.", "ωB97M-V single points on 4 structures in our DFT code, with a search for lower electronic states (105 atoms): 203 s on one H100.", "r²SCAN+rVV10 force constants by finite differences in our DFT code, 5 runs (80 to 105 atoms): 521 to 2,600 s each on 16 vCPUs (AMD EPYC, Intel Xeon).", "r²SCAN+rVV10 force constants by finite differences in our DFT code, 2 runs (22 to 25 atoms): 145 to 372 s each on 8 vCPUs (AMD EPYC)."]}